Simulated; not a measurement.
{"formula": "NiMnSc2O6", "space_group": "P2_1/c", "property": "surface energy and band edges", "of": {"face": "(0 0 1)", "terminations": ["half a plane of O, with O at 0.09 Å and NiMn at 0.56 Å beneath it as cut", "half a plane of O, with Sc2O2 at 1.28 Å beneath it as cut"]}, "method": {"name": "r²SCAN+U (U = 2.4 eV on Ni and 1.7 eV on Mn) on a slab", "program": "dft"}, "notes": ["The cut leaves half of one plane on each side, and a face that ends in a whole plane can have very different values.", "The cut breaks 20.6 Sc–O (2.10 to 2.74 Å), 5.6 Mn–O (1.91 Å) and 5.6 Ni–O (2.02 to 2.08 Å) bonds per nm², for the two new faces together.", "The slab's two sides differ, so its energy and stress are their means, and any pair of numbers is in the order of the terminations.", "With a U, the d or f electrons at a face may have several states, and no other was sought.", "The slab is bare and stoichiometric. A learned potential (PET-OMat) chose its cut.", "The remaining notes are on the crystal's structure and ground state.", "In our tests on oxides, the gap in r²SCAN with a U missed measured ones by 0.5 eV on average, and was about as often too wide as too narrow.", "r²SCAN+U can choose the wrong magnetic order, or give one to a crystal that really has none."], "caution": "Some of these results are doubtful; see the notes after them.", "values": {"mean_surface_energy_J_per_m2": null, "ionisation_energy_eV": null, "electron_affinity_eV": null}, "structure": {"cell": {"a": 4.997, "b": 5.346, "c": 8.85, "beta": 123.5}, "sites": [["Ni", "2a", 0, 0, 0], ["Mn", "2d", 0.5, 0, 0.5], ["Sc", "4e", 0.2184, 0.0749, 0.7458], ["O", "4e", 0.1305, 0.1824, 0.4359], ["O", "4e", 0.2486, 0.7024, 0.4241], ["O", "4e", 0.3997, 0.0597, 0.2608]], "relaxed_in": "r²SCAN+U (U = 2.4 eV on Ni and 1.7 eV on Mn)", "starting_structure": "a calculated one from the Materials Project", "slab": {"atoms": 120, "thickness_A": 22.1, "surface_cell": {"a": 5.0, "b": 10.69, "gamma": 90.0}}}, "ground_state": {"method": "r²SCAN+U", "program": "dft", "energy_above_hull_meV_per_atom": 22, "magnetic_order": "ferromagnetic"}, "notes_on_the_results": {"notes": ["As cut, the slab has an electric field inside, from a polar cut or from charge that passes between its sides, and it wasn't relaxed. Another termination of this face needn't have one. Such a field tilts a slab's levels, and makes its energy depend on its thickness. So its figures are unreliable, and none is given as a value."], "on_the_method": {"known_error": "None applies, since it gives no value."}}, "run_times": {"this_property": ["The learned potential PET-OMat, first guess at the structure, which DFT may not use (20 atoms): 14 s on 4 vCPUs (AMD EPYC).", "The learned potential PET-OMat, screening and relaxations of candidate slabs, 4 runs: from 3.1 min (at most 96 atoms, 1 face) to 12 min (at most 200 atoms, 2 faces) on 16 vCPUs (AMD EPYC), summing to 25 min.", "r²SCAN+U relaxation in a fixed cell (80 atoms, 6 k-points, spin-polarised, cell with vacuum, 6 steps): 1.9 min on 16 vCPUs (AMD EPYC).", "r²SCAN+U single point, 3 runs (spin-polarised): from 19 s (20 atoms, 75 k-points) to 2.1 min (80 atoms, 6 k-points, cell with vacuum) on 4 vCPUs (Intel Xeon 6975P-C), summing to 2.7 min.", "r²SCAN+U relaxation in a fixed cell, 5 runs (spin-polarised, cell with vacuum): from 54 s (40 atoms, 12 k-points, 7 steps) to 3.0 min (120 atoms, 6 k-points, 6 steps) on 16 vCPUs (AMD EPYC), summing to 7.2 min.", "r²SCAN+U single point, 15 runs (spin-polarised): from 12 s (20 atoms, 80 k-points) to 13 min (60 atoms, 121 k-points, cell with vacuum) on 16 vCPUs (AMD EPYC), summing to 33 min.", "r²SCAN+U single point (120 atoms, 66 k-points, spin-polarised, cell with vacuum): 23 min on 32 vCPUs (AMD EPYC).", "r²SCAN+U single point with band energies, 3 runs (spin-polarised, cell with vacuum): from 2.4 min (60 atoms, 15 k-points, bands at 29 k-points) to 4.8 min (120 atoms, 6 k-points, bands at 17 k-points) on 16 vCPUs (AMD EPYC), summing to 9.6 min.", "r²SCAN+U single point with band energies (20 atoms, 36 k-points, bands at 1 k-point, spin-polarised): 19 s on 4 vCPUs (AMD EPYC).", "HSE06 single point with band energies (20 atoms, 36 k-points, bands at 8 k-points, spin-polarised): 55 s on 16 vCPUs (AMD EPYC).", "HSE06 single point, 3 runs (spin-polarised, cell with vacuum): from 2.6 min (40 atoms, 6 k-points) to 5.8 min (80 atoms, 4 k-points) on 16 vCPUs (AMD EPYC), summing to 11 min.", "Together these used 36 vCPU-hours.", "These runs were for 5 cuts of its faces together."]}}